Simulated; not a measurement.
{"formula": "BaIrF6", "space_group": "R-3", "property": "refractive index and optical absorption", "method": {"name": "r²SCAN by independent particles, moved to HSE06's gap, without excitons, local fields, phonons or spin–orbit coupling", "program": "dft", "known_error": "We have no test on magnets, and in our tests on 54 other crystals with direct gaps over 1.2 eV, it missed the refractive index measured below the gap by 3% on average."}, "notes": ["Spin–orbit coupling, which is left out, may change the gap and this spectrum.", "The onsets share the error of HSE06's gap. In our one test on a magnet of a 4d or 5d metal HSE06's gap was about 2 eV wider than the measured one, and in 44 magnetic insulators of 3d metals it missed by 0.7 eV on average.", "Coordinates of k are in the reciprocal axes of the conventional cell.", "The remaining notes are on the crystal's structure and ground state.", "With spin–orbit coupling a gap in r²SCAN is usually too narrow, so it needn't be nearer the real one than the gap without.", "The magnetic orders were compared without spin–orbit coupling, which is strong on Ir, and can change which is lowest.", "r²SCAN can choose the wrong magnetic order, or give one to a crystal that really has none."], "caution": "Some of these results are doubtful; see the notes after them.", "structure": {"cell": {"a": 7.387, "c": 7.267}, "sites": [["Ba", "3a", 0, 0, 0], ["Ir", "3b", 0, 0, 0.5], ["F", "18f", 0.068, 0.2318, 0.6664]], "relaxed_in": "r²SCAN", "starting_structure": "a measured one from the Crystallography Open Database"}, "values": {"refractive_index_at_long_wavelengths": 1.67, "electronic_permittivity": 2.8, "refractive_index_at_589_nm": 1.75, "refractive_index_at_589_nm_by_polarisation": {"across c": 1.74, "along c": 1.77}, "birefringence_at_long_wavelengths": 0.072, "birefringence_at_589_nm": 0.107, "abbe_number": null, "onset_of_direct_absorption_at_1_per_μm_eV": 2.24, "onset_above_band_gap_eV": 0.09, "onset_of_direct_absorption_at_10_per_μm_eV": 5.32, "direct_absorption_at_589_nm_per_μm": 0, "efficiency_of_an_ideal_solar_cell_0.5_μm_thick_by_direct_absorption_percent": 4.7}, "ground_state": {"method": "r²SCAN", "program": "dft", "energy_above_hull_meV_per_atom": 0, "magnetic_order": "ferromagnetic", "kind_of_order_is_decided_in_this_method": false}, "notes_on_the_results": {"notes": ["Every transition is moved up by 1.61 eV, which makes the least direct gap 2.24 eV, as in HSE06. The band gap in HSE06 is 2.15 eV, and without phonons nothing is absorbed between the two.", "The transition across r²SCAN's least direct gap, at a point near k = (0.14, 0.62, 0.19), is forbidden or nearly so: its Kane energy 2|p|²/m is under 0.01 eV. No transition at that point up to 3.0 eV higher has a mean Kane energy of 1 eV.", "The polarisations' onsets lie close together: their spread, from where one reaches 1 per μm to where all do, is 0.02 eV.", "Up to 9 eV, the mean ε₂, smoothed, has peaks of 0.85 at 5.5 eV and 1.5 at 6.2 eV.", "The mean index doesn't rise from 656 nm to 486, where it is 1.71 and 1.63, so it has no Abbe number.", "Sunlight (AM1.5G) offers 11.4 mA/cm² above the band gap of 2.15 eV, of which a film 500 nm thick on a mirror, with no reflection at its front, absorbs 2.8. With only the radiative loss of a perfect absorber with that gap, a film's efficiency would be 4.7%. That is as uncertain as the absorption near the edge.", "The shift exceeds the gap that it corrects, so the strength of the absorption near the edge is uncertain. Where that absorption is strong, the index is uncertain too, even at long wavelengths. In a magnet one shift for all transitions is crude, and those within an ion's own shell, which colour many such crystals, are missing. Its magnetic order, with its orbitals, has less symmetry than the given structure, and so adds to any difference between polarisations. Domains, or warmth, would average that part out. If p, d or f levels of Ir form a band edge, spin–orbit coupling mixes them, which can brighten a weak or forbidden transition, though not one that parity forbids.", "The order of its spins splits polarisations that the given structure makes alike, so the spread of the onsets is unsure, and the birefringence may owe something to that order.", "The remaining notes are on the crystal's structure and ground state.", "Learned potentials relaxed some other structures of this formula and put them higher, and DFT didn't calculate them, so one may still be lower.", "The magnetic order is undecided, since the lowest states are too close to rank with confidence.", "A distortion to a lower symmetry strains the crystal by up to 2.4% and shifts atoms by up to 0.02 Å, which is averaged out in the structure that is given.", "Without a U, the gap in r²SCAN of a compound with moments on an open d shell can be several times too narrow."]}, "run_times": {"this_property": ["HSE06 single point with band energies (8 atoms, 75 k-points, bands at 7 k-points, spin-polarised): 3.5 min on 16 vCPUs (AMD EPYC).", "r²SCAN single point with independent-particle optics, 2 runs (8 atoms, 360 k-points, spin-polarised): 26 s (1 k-point for the optics, 22 empty bands) and 4.4 min (35 empty bands) on 16 vCPUs (AMD EPYC).", "Together these used 2.2 vCPU-hours."]}}